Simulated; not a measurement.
{"material": "Al₃Sc(111) on Al₂O₃(100) (β-gallia structure)", "family": "metal films on oxides and halides", "design": {"metal": "Al3Sc(111)", "substrate": "theta-Al2O3(100)"}, "interface": "Al₃Sc(111) on Al₂O₃(100) (β-gallia structure)", "metal_structure": "L1₂", "model": "A clean film on a clean face, at 0 K. It is strained to a common cell with at least six of its atoms to a layer, and never to a smaller one or a multiple of that, even where the two lattices match, so it usually meets the face at many different sites. The work of adhesion is the work to part them, or twice the metal's surface energy if that is less. The contact angle follows from it by the Young–Dupré equation.", "method": "r²SCAN+rVV10 with PAW at 450 eV, in the DFT code. The learned potential PET-MAD searched for the face's reconstruction and the film's placing, and DFT relaxed the lowest that it found, with the ceramic's lower half held and the film's outer layers rigid. There is no dipole correction. Each material's crystal and surface energy, and an insulator's band edges, were calculated once beforehand, and aren't among this design's timed runs.", "check_against_measurements": {"summary": "The work of adhesion was compared with published wetting, mostly read at second hand (Harding 1970, Ogino 1973, Li 1992, Gladkikh 2015, and others). Nearly all is of liquid drops, whose works were divided by 0.78, the median ratio of the liquids' measured tensions to the calculated surface energies. On 46 pairs, changes were 0.73 J/m² off, against 0.84 for predicting none, but changes of substrate alone were no better than predicting none, and Fe, Co and Ni on silica came out about 1 J/m² too low. So the least change is supported only for a change of metal. A single contact angle, fitted to all pairs, does better, at 0.60. Pairs that reacted in the laboratory were left out, though some are allowed here, such as Ti on MgO. The angle was not scored, and the height and the barrier are unchecked. Three pairs that were found later, on Y₂O₃ and BaTiO₃, were missed by 0.4 to 0.6 J/m², and leave those figures nearly as they are. Only 16 of the listed crystals were compared, so the rest are unchecked, as are films of Sb, Bi and compounds.", "properties": {"work of adhesion": {"bar": "missed, with an error in a change of 0.73 J/m² where at most 0.45 was allowed, and 73% of signs right where 80% were needed", "least_change_taken_as_resolved": "0.8 J/m²"}}, "failed": {"a work of adhesion's change between two substrates": "an error in a change of 0.68 J/m², against a bar of 0.45 and 0.60 for predicting no change"}}, "warnings": ["The film is perfectly ordered, and none of its elements is let gather at a face. Its contact angle is only formal."], "work_of_adhesion_J_per_m2": 0.44, "work_to_part_J_per_m2": 0.44, "work_to_part_before_sides_relax_J_per_m2": 0.58, "work_to_part_by_PET_MAD_J_per_m2": 0.19, "given_back_as_sides_relax_J_per_m2": {"film": 0.07, "ceramic": 0.07}, "contact_angle_degrees": 135, "metal_surface_energy_J_per_m2": 1.5, "ceramic_surface_energy_mean_of_both_faces_J_per_m2": 1.01, "first_layer_above_highest_ceramic_atom_angstrom": 2.75, "first_layer_to_nearest_ceramic_atom": {"Al–O": {"least_angstrom": 2.82, "mean_angstrom": 3.26, "film_atoms": 12, "film_atoms_near_the_least": 5, "near_means_within_angstrom": 0.35}, "Al–Al": {"least_angstrom": 3.17, "mean_angstrom": 3.53, "film_atoms": 12, "film_atoms_near_the_least": 7, "near_means_within_angstrom": 0.35}, "Sc–O": {"least_angstrom": 2.61, "mean_angstrom": 2.85, "film_atoms": 4, "film_atoms_near_the_least": 3, "near_means_within_angstrom": 0.35}, "Sc–Al": {"least_angstrom": 3.39, "mean_angstrom": 3.48, "film_atoms": 4, "film_atoms_near_the_least": 4, "near_means_within_angstrom": 0.35}}, "in_the_top_angstrom_of_a_cell_of_the_bare_face": "2 O and 2 Al", "area_angstrom2": 114.1, "film_principal_strains": [0.0175, -0.0274], "angle_as_laid_between_film_shortest_in_plane_bond_and_face_shortest_repeat_degrees": 28.9, "k_mesh": [5, 2, 1], "electron_barrier_with_HSE06_edges_eV": 2.69, "ceramic_HSE06_gap_on_its_mesh_eV": 6.62, "barrier_range_over_the_middle_atoms_eV": 0.23, "barrier_definition": "The bulk's HSE06 conduction edge, lined up on the electrostatic potential at the slab's middle atoms, less the slab's r²SCAN+rVV10 Fermi level. The range is the span of those atoms' line-ups. That span is between single sites of a thin, relaxed slab, and isn't the mean's error. In 173 test designs the innermost atoms alone moved the mean by at most about 0.25 eV.", "bulk_HSE06_and_r2SCAN_edges_seconds_on_16_CPUs": 48, "crystals": ["Al₂O₃ is indexed in C2/m, with a = 11.780 Å, b = 2.905 Å, c = 5.611 Å, β = 104.1°, as DFT relaxed it. It started from the Crystallography Open Database's entry 1200005, which PET-MAD relaxed first.", "Al₃Sc is indexed in Pm-3m, with a = 4.079 Å, as DFT relaxed it. It started from the Materials Project's entry mp-2121, which PET-MAD relaxed first."], "structure_relaxed_by_PET_MAD": {"cell_angstrom": [[0.0, 5.611, 0.0], [-20.334, 0.0, 0.0], [0.0, 0.0, 30.697]], "elements": ["O", "O", "O", "O", "O", "O", "O", "O", "O", "O", "O", "O", "O", "O", "Al", "Al", "Al", "Al", "Al", "Al", "Al", "Al", "Al", "Al", "Al", "Al", "Al", "Al", "O", "O", "O", "O", "O", "O", "O", "O", "O", "O", "O", "O", "O", "O", "Al", "Al", "Al", "Al", "Al", "Al", "Al", "Al", "Al", "Al", "Al", "Al", "Al", "Al", "O", "O", "O", "O", "O", "O", "O", "O", "O", "O", "O", "O", "O", "O", "O", "O", "O", "O", "O", "O", "O", "O", "O", "O", "O", "O", "O", "O", "Al", "Al", "Al", "Al", "Al", "Al", "Al", "Al", "Al", "Al", "Al", "Al", "Al", "Al", "O", "O", "O", "O", "O", "O", "O", "O", "O", "O", "O", "O", "O", "O", "Al", "Al", "Al", "Al", "Al", "Al", "Al", "Al", "Al", "Al", "Al", "Al", "Al", "Al", "O", "O", "O", "O", "O", "O", "O", "O", "O", "O", "O", "O", "O", "O", "Al", "Al", "Al", "Al", "Al", "Al", "Al", "Al", "Al", "Al", "Al", "Al", "Sc", "Sc", "Sc", "Sc", "Al", "Al", "Al", "Al", "Al", "Al", "Al", "Al", "Al", "Al", "Al", "Al", "Sc", "Sc", "Sc", "Sc", "Al", "Al", "Al", "Al", "Al", "Al", "Al", "Al", "Al", "Al", "Al", "Al", "Sc", "Sc", "Sc", "Sc", "Al", "Al", "Al", "Al", "Al", "Al", "Al", "Al", "Al", "Al", "Al", "Al", "Sc", "Sc", "Sc", "Sc"], "positions_angstrom": [[-17.429, 2.686, 5.5], [-14.524, 2.686, 5.5], [-11.619, 2.686, 5.5], [-8.714, 2.686, 5.5], [-5.81, 2.686, 5.5], [-2.905, 2.686, 5.5], [0.0, 2.686, 5.5], [-17.429, 0.238, 5.529], [-14.524, 0.238, 5.529], [-11.619, 0.238, 5.529], [-8.714, 0.238, 5.529], [-5.81, 0.238, 5.529], [-2.905, 0.238, 5.529], [0.0, 0.238, 5.529], [-15.976, 1.467, 5.748], [-13.072, 1.467, 5.748], [-10.167, 1.467, 5.748], [-7.262, 1.467, 5.748], [-4.357, 1.467, 5.748], [-1.452, 1.467, 5.748], [-18.881, 1.467, 5.748], [-17.429, 4.261, 6.349], [-14.524, 4.261, 6.349], [-11.62, 4.261, 6.349], [-8.715, 4.261, 6.349], [-5.81, 4.261, 6.349], [-2.905, 4.261, 6.349], [-0.0, 4.261, 6.349], [-15.977, 4.24, 7.364], [-13.072, 4.24, 7.364], [-10.167, 4.24, 7.364], [-7.262, 4.24, 7.364], [-4.357, 4.24, 7.364], [-1.453, 4.24, 7.364], [-18.882, 4.24, 7.364], [-15.977, 1.496, 7.562], [-13.072, 1.496, 7.562], [-10.167, 1.496, 7.562], [-7.262, 1.496, 7.562], [-4.357, 1.496, 7.562], [-1.453, 1.496, 7.562], [-18.882, 1.496, 7.562], [-17.429, 1.459, 8.522], [-14.524, 1.459, 8.522], [-11.62, 1.459, 8.522], [-8.715, 1.459, 8.522], [-5.81, 1.459, 8.522], [-2.905, 1.459, 8.522], [-0.0, 1.459, 8.522], [-15.976, 4.338, 9.262], [-13.072, 4.338, 9.262], [-10.167, 4.338, 9.262], [-7.262, 4.338, 9.262], [-4.357, 4.338, 9.262], [-1.452, 4.338, 9.262], [-18.881, 4.338, 9.262], [-17.429, 5.516, 9.298], [-14.524, 5.516, 9.298], [-11.619, 5.516, 9.298], [-8.714, 5.516, 9.298], [-5.81, 5.516, 9.298], [-2.905, 5.516, 9.298], [0.0, 5.516, 9.298], [-17.429, 2.982, 9.436], [-14.524, 2.982, 9.436], [-11.619, 2.982, 9.436], [-8.714, 2.982, 9.436], [-5.81, 2.982, 9.436], [-2.905, 2.982, 9.436], [0.0, 2.982, 9.436], [-15.968, 4.167, 11.215], [-13.071, 4.165, 11.208], [-10.176, 4.167, 11.215], [-7.26, 4.167, 11.203], [-4.363, 4.162, 11.206], [-1.445, 4.161, 11.207], [-18.883, 4.166, 11.202], [-15.974, 1.658, 11.345], [-13.071, 1.651, 11.322], [-10.169, 1.658, 11.345], [-7.261, 1.655, 11.327], [-4.367, 1.652, 11.335], [-1.441, 1.652, 11.336], [-18.88, 1.655, 11.327], [-17.431, 2.828, 11.363], [-14.518, 2.825, 11.364], [-11.623, 2.825, 11.365], [-8.712, 2.828, 11.364], [-5.812, 2.828, 11.364], [-2.904, 2.819, 11.363], [0.004, 2.828, 11.364], [-15.967, 0.094, 12.108], [-13.069, 0.091, 12.095], [-10.173, 0.093, 12.109], [-7.257, 0.094, 12.091], [-4.367, 0.086, 12.096], [-1.438, 0.086, 12.098], [-18.881, 0.094, 12.09], [-17.434, 0.041, 13.071], [-14.508, 0.069, 13.095], [-11.632, 0.073, 13.099], [-8.707, 0.044, 13.07], [-5.818, 0.044, 13.097], [-2.904, 0.057, 13.053], [0.014, 0.047, 13.097], [-17.44, 2.933, 13.272], [-14.5, 2.913, 13.286], [-11.642, 2.911, 13.289], [-8.703, 2.931, 13.271], [-5.822, 2.927, 13.289], [-2.905, 2.911, 13.264], [0.017, 2.925, 13.29], [-15.975, 2.904, 14.24], [-13.071, 2.907, 14.308], [-10.166, 2.906, 14.242], [-7.268, 2.894, 14.286], [-4.354, 2.889, 14.258], [-1.454, 2.89, 14.256], [-18.873, 2.893, 14.29], [-17.409, 0.099, 14.892], [-14.541, 0.084, 14.929], [-11.6, 0.083, 14.936], [-8.729, 0.1, 14.889], [-5.801, 0.084, 14.933], [-2.902, 0.056, 14.865], [-0.006, 0.08, 14.933], [-15.984, 1.321, 15.046], [-13.073, 1.367, 15.28], [-10.156, 1.328, 15.064], [-7.261, 1.293, 15.066], [-4.328, 1.318, 15.116], [-1.48, 1.322, 15.123], [-18.883, 1.296, 15.08], [-15.972, 4.464, 15.112], [-13.074, 4.491, 15.133], [-10.161, 4.469, 15.101], [-7.323, 4.422, 15.266], [-4.357, 4.463, 15.094], [-1.448, 4.468, 15.077], [-18.815, 4.422, 15.268], [-18.129, 7.042, 18.067], [-33.358, 4.243, 18.003], [-28.287, 7.026, 18.059], [-23.217, 4.245, 18.099], [-15.65, 8.435, 18.087], [-30.854, 5.64, 18.074], [-25.793, 8.407, 18.138], [-20.756, 5.624, 18.161], [-15.648, 5.666, 18.076], [-30.862, 8.456, 18.091], [-25.772, 5.626, 18.159], [-20.757, 8.466, 18.142], [-18.246, 4.249, 17.887], [-33.415, 7.041, 17.866], [-28.266, 4.235, 17.87], [-23.258, 7.044, 18.089], [-19.839, 4.231, 20.421], [-14.763, 7.046, 20.387], [-30.006, 4.233, 20.384], [-24.947, 7.039, 20.451], [-17.304, 5.64, 20.398], [-32.555, 8.445, 20.391], [-27.481, 5.637, 20.404], [-22.384, 8.452, 20.453], [-17.302, 8.448, 20.402], [-32.554, 5.637, 20.388], [-27.48, 8.442, 20.409], [-22.386, 5.628, 20.456], [-19.838, 7.039, 20.531], [-14.753, 4.24, 20.506], [-30.024, 7.039, 20.53], [-24.931, 4.232, 20.548], [-16.446, 4.233, 22.841], [-31.696, 7.039, 22.841], [-26.613, 4.233, 22.841], [-21.529, 7.039, 22.841], [-18.987, 8.441, 22.841], [-34.238, 5.636, 22.841], [-29.154, 8.441, 22.841], [-24.071, 5.636, 22.841], [-18.987, 5.636, 22.841], [-34.238, 8.441, 22.841], [-29.154, 5.636, 22.841], [-24.071, 8.441, 22.841], [-16.446, 7.038, 22.841], [-31.696, 4.233, 22.841], [-26.613, 7.038, 22.841], [-21.529, 4.233, 22.841], [-18.14, 7.038, 25.197], [-33.39, 4.233, 25.197], [-28.307, 7.038, 25.197], [-23.224, 4.233, 25.197], [-15.598, 8.441, 25.197], [-30.849, 5.636, 25.197], [-25.765, 8.441, 25.197], [-20.682, 5.636, 25.197], [-15.598, 5.636, 25.197], [-30.849, 8.441, 25.197], [-25.765, 5.636, 25.197], [-20.682, 8.441, 25.197], [-18.14, 4.233, 25.197], [-33.39, 7.039, 25.197], [-28.307, 4.233, 25.197], [-23.224, 7.039, 25.197]]}, "structure_relaxed_by_DFT": {"cell_angstrom": [[0.0, 5.611, 0.0], [-20.334, 0.0, 0.0], [0.0, 0.0, 30.697]], "elements": ["O", "O", "O", "O", "O", "O", "O", "O", "O", "O", "O", "O", "O", "O", "Al", "Al", "Al", "Al", "Al", "Al", "Al", "Al", "Al", "Al", "Al", "Al", "Al", "Al", "O", "O", "O", "O", "O", "O", "O", "O", "O", "O", "O", "O", "O", "O", "Al", "Al", "Al", "Al", "Al", "Al", "Al", "Al", "Al", "Al", "Al", "Al", "Al", "Al", "O", "O", "O", "O", "O", "O", "O", "O", "O", "O", "O", "O", "O", "O", "O", "O", "O", "O", "O", "O", "O", "O", "O", "O", "O", "O", "O", "O", "Al", "Al", "Al", "Al", "Al", "Al", "Al", "Al", "Al", "Al", "Al", "Al", "Al", "Al", "O", "O", "O", "O", "O", "O", "O", "O", "O", "O", "O", "O", "O", "O", "Al", "Al", "Al", "Al", "Al", "Al", "Al", "Al", "Al", "Al", "Al", "Al", "Al", "Al", "O", "O", "O", "O", "O", "O", "O", "O", "O", "O", "O", "O", "O", "O", "Al", "Al", "Al", "Al", "Al", "Al", "Al", "Al", "Al", "Al", "Al", "Al", "Sc", "Sc", "Sc", "Sc", "Al", "Al", "Al", "Al", "Al", "Al", "Al", "Al", "Al", "Al", "Al", "Al", "Sc", "Sc", "Sc", "Sc", "Al", "Al", "Al", "Al", "Al", "Al", "Al", "Al", "Al", "Al", "Al", "Al", "Sc", "Sc", "Sc", "Sc", "Al", "Al", "Al", "Al", "Al", "Al", "Al", "Al", "Al", "Al", "Al", "Al", "Sc", "Sc", "Sc", "Sc"], "positions_angstrom": [[-17.429, 2.686, 5.5], [-14.524, 2.686, 5.5], [-11.619, 2.686, 5.5], [-8.714, 2.686, 5.5], [-5.81, 2.686, 5.5], [-2.905, 2.686, 5.5], [0.0, 2.686, 5.5], [-17.429, 0.238, 5.529], [-14.524, 0.238, 5.529], [-11.619, 0.238, 5.529], [-8.714, 0.238, 5.529], [-5.81, 0.238, 5.529], [-2.905, 0.238, 5.529], [0.0, 0.238, 5.529], [-15.976, 1.467, 5.748], [-13.072, 1.467, 5.748], [-10.167, 1.467, 5.748], [-7.262, 1.467, 5.748], [-4.357, 1.467, 5.748], [-1.452, 1.467, 5.748], [-18.881, 1.467, 5.748], [-17.429, 4.261, 6.349], [-14.524, 4.261, 6.349], [-11.62, 4.261, 6.349], [-8.715, 4.261, 6.349], [-5.81, 4.261, 6.349], [-2.905, 4.261, 6.349], [-0.0, 4.261, 6.349], [-15.977, 4.24, 7.364], [-13.072, 4.24, 7.364], [-10.167, 4.24, 7.364], [-7.262, 4.24, 7.364], [-4.357, 4.24, 7.364], [-1.453, 4.24, 7.364], [-18.882, 4.24, 7.364], [-15.977, 1.496, 7.562], [-13.072, 1.496, 7.562], [-10.167, 1.496, 7.562], [-7.262, 1.496, 7.562], [-4.357, 1.496, 7.562], [-1.453, 1.496, 7.562], [-18.882, 1.496, 7.562], [-17.429, 1.459, 8.522], [-14.524, 1.459, 8.522], [-11.62, 1.459, 8.522], [-8.715, 1.459, 8.522], [-5.81, 1.459, 8.522], [-2.905, 1.459, 8.522], [-0.0, 1.459, 8.522], [-15.976, 4.338, 9.262], [-13.072, 4.338, 9.262], [-10.167, 4.338, 9.262], [-7.262, 4.338, 9.262], [-4.357, 4.338, 9.262], [-1.452, 4.338, 9.262], [-18.881, 4.338, 9.262], [-17.429, 5.516, 9.298], [-14.524, 5.516, 9.298], [-11.619, 5.516, 9.298], [-8.714, 5.516, 9.298], [-5.81, 5.516, 9.298], [-2.905, 5.516, 9.298], [0.0, 5.516, 9.298], [-17.429, 2.982, 9.436], [-14.524, 2.982, 9.436], [-11.619, 2.982, 9.436], [-8.714, 2.982, 9.436], [-5.81, 2.982, 9.436], [-2.905, 2.982, 9.436], [0.0, 2.982, 9.436], [-15.969, 4.167, 11.201], [-13.072, 4.164, 11.191], [-10.174, 4.166, 11.201], [-7.262, 4.164, 11.191], [-4.364, 4.158, 11.194], [-1.447, 4.157, 11.194], [-18.882, 4.163, 11.189], [-15.975, 1.649, 11.322], [-13.072, 1.644, 11.294], [-10.168, 1.648, 11.323], [-7.263, 1.644, 11.308], [-4.369, 1.64, 11.317], [-1.444, 1.639, 11.316], [-18.881, 1.644, 11.303], [-17.432, 2.82, 11.376], [-14.52, 2.818, 11.376], [-11.624, 2.818, 11.376], [-8.712, 2.82, 11.377], [-5.814, 2.819, 11.379], [-2.906, 2.808, 11.376], [0.003, 2.817, 11.378], [-15.969, 0.092, 12.115], [-13.072, 0.091, 12.092], [-10.174, 0.091, 12.116], [-7.263, 0.09, 12.101], [-4.371, 0.08, 12.106], [-1.442, 0.08, 12.106], [-18.882, 0.09, 12.094], [-17.435, 0.041, 13.065], [-14.507, 0.072, 13.085], [-11.637, 0.075, 13.084], [-8.71, 0.042, 13.071], [-5.823, 0.033, 13.091], [-2.907, 0.046, 13.051], [0.013, 0.038, 13.085], [-17.44, 2.922, 13.25], [-14.502, 2.91, 13.26], [-11.643, 2.909, 13.259], [-8.705, 2.923, 13.251], [-5.826, 2.914, 13.268], [-2.906, 2.898, 13.244], [0.016, 2.908, 13.265], [-15.975, 2.902, 14.229], [-13.072, 2.908, 14.289], [-10.171, 2.904, 14.229], [-7.271, 2.885, 14.277], [-4.357, 2.873, 14.247], [-1.453, 2.872, 14.244], [-18.874, 2.885, 14.277], [-17.412, 0.093, 14.891], [-14.54, 0.087, 14.927], [-11.606, 0.087, 14.923], [-8.736, 0.098, 14.903], [-5.802, 0.069, 14.937], [-2.905, 0.036, 14.874], [-0.006, 0.064, 14.93], [-15.979, 1.318, 15.017], [-13.072, 1.362, 15.239], [-10.169, 1.325, 15.032], [-7.261, 1.284, 15.044], [-4.331, 1.299, 15.08], [-1.477, 1.299, 15.085], [-18.882, 1.288, 15.058], [-15.97, 4.466, 15.072], [-13.072, 4.491, 15.106], [-10.174, 4.471, 15.06], [-7.325, 4.416, 15.241], [-4.366, 4.446, 15.067], [-1.446, 4.449, 15.05], [-18.825, 4.424, 15.219], [-18.13, 7.05, 17.99], [-33.34, 4.264, 17.911], [-28.267, 7.037, 17.961], [-23.206, 4.28, 18.013], [-15.671, 8.441, 18.014], [-30.832, 5.657, 17.972], [-25.77, 8.434, 18.076], [-20.744, 5.642, 18.096], [-15.646, 5.672, 17.974], [-30.861, 8.474, 18.012], [-25.749, 5.663, 18.086], [-20.753, 8.49, 18.08], [-18.236, 4.25, 17.938], [-33.412, 7.064, 17.85], [-28.241, 4.243, 17.845], [-23.239, 7.079, 18.074], [-19.862, 4.254, 20.407], [-14.784, 7.055, 20.348], [-30.028, 4.252, 20.335], [-24.962, 7.053, 20.414], [-17.286, 5.669, 20.378], [-32.545, 8.465, 20.358], [-27.47, 5.666, 20.359], [-22.373, 8.48, 20.428], [-17.289, 8.451, 20.387], [-32.543, 5.637, 20.345], [-27.472, 8.449, 20.37], [-22.371, 5.634, 20.421], [-19.829, 7.062, 20.476], [-14.754, 4.249, 20.449], [-30.022, 7.058, 20.481], [-24.923, 4.246, 20.497], [-16.452, 4.248, 22.801], [-31.702, 7.054, 22.801], [-26.619, 4.248, 22.801], [-21.536, 7.054, 22.801], [-18.994, 8.456, 22.801], [-34.244, 5.651, 22.801], [-29.161, 8.456, 22.801], [-24.077, 5.651, 22.801], [-18.994, 5.651, 22.801], [-34.244, 8.456, 22.801], [-29.161, 5.651, 22.801], [-24.077, 8.456, 22.801], [-16.452, 7.053, 22.801], [-31.702, 4.248, 22.801], [-26.619, 7.053, 22.801], [-21.536, 4.248, 22.801], [-18.146, 7.053, 25.156], [-33.397, 4.248, 25.156], [-28.313, 7.053, 25.156], [-23.23, 4.248, 25.156], [-15.605, 8.456, 25.156], [-30.855, 5.651, 25.156], [-25.772, 8.456, 25.156], [-20.688, 5.651, 25.156], [-15.605, 5.651, 25.156], [-30.855, 8.456, 25.156], [-25.772, 5.651, 25.156], [-20.688, 8.456, 25.156], [-18.146, 4.248, 25.156], [-33.397, 7.054, 25.156], [-28.313, 4.248, 25.156], [-23.23, 7.054, 25.156]]}, "run_times": ["search of a film's placings with PET-MAD (204 atoms): 227 s on 16 vCPUs (AMD EPYC).", "r²SCAN+rVV10 relaxation of a slab, 5 runs (64 to 204 atoms): 124 to 473 s each on 16 vCPUs (AMD EPYC, Intel Xeon).", "r²SCAN+rVV10 levels of a slab (204 atoms): 129 s on 16 vCPUs (Intel Xeon)."]}